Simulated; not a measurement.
{"formula": "Te4O9", "space_group": "R-3", "property": "point defect", "of": {"defect": "F on O's site", "site": ["O", "18f", 0.0187, 0.1736, 0.2593]}, "method": {"name": "r²SCAN+rVV10 supercell at one k-point, searched from several starting structures in PBEsol, corrected for its size, and set against HSE06's band edges", "program": "VASP 6.6.1, with our DFT code for the band edges and the permittivity, and pydefect 0.10.1 for the correction", "known_error": "Twenty donors' levels were 0.15 eV from measured ones on average, but the seven deeper than 0.1 eV were 0.4 off and the worst 1.4; formation energies were 0.5 eV off for Schottky and Frenkel pairs, nearly all in halides, and a like calculation of neutral oxygen vacancies was 0.8 eV off."}, "notes": ["The remaining notes are on the crystal's structure and ground state.", "The gap in r²SCAN+rVV10 is typically 20 to 30% too narrow, by our tests."], "caution": "Some of these results are doubtful; see the notes after them.", "values": {"host_band_gap_eV": 3.57, "stable_charges": [1, -1], "further_charges_may_be_stable": true, "transition_levels": [{"charges": "+1/-1", "above_valence_band_eV": 2.58, "below_conduction_band_eV": 1.0}], "formation_energy_with_fermi_level_at_valence_band_top_eV": {"+1": -1.64, "-1": 3.52}, "formation_energy_with_fermi_level_in_mid_gap_eV": 0.15, "growth_for_these_energies": {"chemical_potentials_from_elements_at_0_K_eV": {"F": -2.53, "O": -0.81}, "in_equilibrium_with": ["solid TeO₂ from the Materials Project", "solid Te₂O₃F₂ from the Materials Project"]}}, "structure": {"cell": {"a": 9.327, "c": 14.463}, "sites": [["Te", "6c", 0, 0, 0.1817], ["Te", "18f", 0.0214, 0.2847, 0.5808], ["O", "18f", 0.0187, 0.1736, 0.2593], ["O", "18f", 0.0303, 0.7713, 0.5461], ["O", "18f", 0.0328, 0.1795, 0.9004]], "relaxed_in": "r²SCAN+rVV10", "starting_structure": "a measured one from the Crystallography Open Database"}, "ground_state": {"method": "r²SCAN+rVV10", "program": "our DFT code", "energy_above_hull_meV_per_atom": 0, "magnetic_order": "none"}, "notes_on_the_results": {"notes": ["Charges from +1 to −1 were calculated, in a supercell of 104 atoms whose images lie 11.8 Å apart. There, at one mean-value k-point, away from Γ, VASP relaxed eleven defect structures with PBEsol, and then, with r²SCAN+rVV10, the best at each charge that the defect held. A relaxation stops, often at its first step in the second functional, once it is predicted to gain under 4 meV more in the first or 8 meV in the second, and that gain is counted. One that runs out of steps may have up to 50 meV left. The size correction (after Kumagai and Oba) uses a static permittivity of 7 to 22 by axis. Of three sites it is on the one that is lowest at a charge of +1, by 0.20 and 0.28 eV in PBEsol. Its other charges were started only there, and on another site its levels may differ.", "Aligned by the mean electrostatic potential, HSE06's valence-band top lies 0.53 eV below r²SCAN+rVV10's, and its conduction-band bottom 0.28 eV above r²SCAN+rVV10's, whose gap is 2.76 eV with the supercell's settings. These values leave out spin–orbit coupling, which hardly changes the ground state's gap. Unless it is said below, a deep level stays put while those edges move, so its depth changes by that edge's shift.", "The level (+1/−1) is where those two charges cross, but the charge 0 may be stable between them, since the search for a trapped electron found only one that has at most a quarter of its orbital on any one atom, and whose depth this method can't give. Such a carrier can still be a small polaron that one atom shares with its neighbours. By r²SCAN or r²SCAN+rVV10, with the self-interaction taken out, most that we examined had over two thirds of their orbital on seven atoms. The charge of −1 may not be stable at all, since the state at a charge of 0 may lie lower.", "At a charge of +1, it has 2 Te at 1.99 to 2.35 Å, where O had 2 Te at 1.90 to 2.03 Å. At a charge of −1, it has 2 Te at 2.04 to 2.48 Å, where O had 2 Te at 1.90 to 2.03 Å, and lies 0.5 Å off the site.", "By these energies the crystal can't form from O₂ at 1000 K and 1 bar (−1.10 eV for O), so the growth that needs the least of that gas is taken, whether or not it is the best.", "These further numbers aren't settled. A state at a charge of 0 isn't counted, since a carrier might trap itself more deeply. If it is counted, then by r²SCAN+rVV10's own states, at +1, 0 and −1, the metastable (+1/0) lies 0.70 eV below the conduction-band bottom. At a charge of 0 the search for a trapped electron found one that is bound by 1.01 eV, but only 25% of it lies on its leading atom. The distortion that traps the electron costs 1.13 eV, so that its light would peak at 1.43 eV.", "With the Fermi level less than 1.64 eV above the valence-band top, or less than 0.05 eV below the conduction-band bottom, its energy is below zero, so it would form until it had pushed the Fermi level back.", "Only the nearest neighbours are listed, so longer bonds may be left out. HSE06 often makes so wide a gap too narrow, by a few tenths of an eV or, in the widest, by over 2 eV, so levels may lie further from one edge or both than is given, and one just inside the true gap may be missed. The edges' error also passes into the formation energies of charged states, and of those with a shallow or localised carrier."]}, "run_times": {"this_property": ["Our DFT code, r²SCAN single point (26 atoms, 32 k-points): 16 s on 4 vCPUs (Intel Xeon).", "Our DFT code, r²SCAN single point (26 atoms, 5×5×5 k-mesh): 8 s on 16 vCPUs (Intel Xeon).", "Our DFT code, r²SCAN single point with band energies, 3 runs (26 atoms, 32 k-points): from 12 s (bands at 15 k-points) to 16 s (bands at 48 k-points) on 16 vCPUs (AMD EPYC), summing to 43 s.", "Our DFT code, r²SCAN single point with band energies (26 atoms, 50 k-points, bands at 4 k-points): 10 s on 4 vCPUs (AMD EPYC).", "Our DFT code, HSE06 single point with band energies (26 atoms, 32 k-points, bands at 1 k-point): 55 s on 16 vCPUs (AMD EPYC).", "Our DFT code, r²SCAN DFPT Γ-point phonons, permittivity and Born charges with their ground state (26 atoms, 50 k-points, 72-point k-mesh for the field's response in a reduced basis): 12 min on 16 vCPUs (AMD EPYC).", "pydefect, finite-size charge corrections, 18 runs: 2 to 3 s each on 4 vCPUs (Intel Xeon), summing to 43 s.", "Its runs, timed or not, include those on the perfect crystal, and any on an element, but not those behind its hull of competing phases."]}}